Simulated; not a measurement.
{"formula": "Ba2HgAsP", "space_group": "Cmc2_1", "property": "band gap", "method": {"name": "HSE06, without phonons or spin–orbit coupling, but for the values that name the coupling", "program": "dft", "known_error": "In our tests on 27 semiconductors to which it gave under 1 eV, HSE06 missed the measured gap by 0.2 eV on average."}, "notes": ["The change that spin–orbit coupling makes to the gap is from HSE06 made self-consistent with it."], "structure": {"cell": {"a": 4.525, "b": 17.127, "c": 8.048}, "sites": [["Ba", "4a", 0, 0.0377, 0], ["Ba", "4a", 0, 0.2082, 0.3492], ["Hg", "4a", 0, 0.4012, 0.1507], ["As", "4a", 0, 0.4357, 0.7989], ["P", "4a", 0, 0.1704, 0.7331]], "relaxed_in": "r²SCAN+rVV10", "starting_structure": "a calculated one from the Open Quantum Materials Database"}, "values": {"band_gap_eV": 0.72, "gap_type": "direct", "valence_top_at": "Γ", "conduction_bottom_at": "Γ", "least_direct_gap_eV": 0.72, "band_gap_with_spin_orbit_eV": 0.7, "least_direct_gap_with_spin_orbit_eV": 0.7}, "ground_state": {"method": "r²SCAN+rVV10", "program": "dft", "energy_above_hull_meV_per_atom": 4, "band_gap_eV": 0.39, "band_gap_with_spin_orbit_eV": 0.39, "magnetic_order": "none"}, "notes_on_the_results": {"notes": ["The coupling changes the ground state's gap by at most a third, and on average narrows its direct gaps by under a third of the least one, so the bands are taken not to be inverted by it."]}, "run_times": {"this_property": ["HSE06 single point with band energies, 3 runs (10 atoms): from 12 s (48 k-points, bands at 1 k-point) to 25 s (36 k-points, bands at 2 k-points) on 16 vCPUs, summing to 50 s.", "HSE06+SOC single point (10 atoms, 36 k-points): 82 s on 16 vCPUs (AMD EPYC).", "Together these used 35 vCPU-minutes."]}}